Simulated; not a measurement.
{"formula": "NaGdBr4", "space_group": "P-1", "property": "refractive index and optical absorption", "method": {"name": "r²SCAN+rVV10 by independent particles, moved to HSE06's gap, without excitons, local fields, phonons or spin–orbit coupling", "program": "dft", "known_error": "We have no test on magnets, and in our tests on 54 other crystals with direct gaps over 1.2 eV, it missed the refractive index measured below the gap by 3% on average."}, "notes": ["In a magnet one shift for all transitions is crude, and those within an ion's own shell, which colour many such crystals, are missing. r²SCAN+rVV10 misplaces the f levels of Gd, so the transitions from or to them are unreliable.", "The onsets rest on HSE06's gap, which is too narrow in such halides, and leave out excitons, which lower a real edge and so take back part of that error. In our tests on five, that gap lay from 1.5 eV under the measured edge of absorption to 0.3 above it.", "The remaining notes are on the crystal's structure and ground state.", "The gap of a halide in r²SCAN+rVV10 is typically 25 to 35% too narrow, by our tests.", "r²SCAN+rVV10 can choose the wrong magnetic order, or give one to a crystal that really has none."], "caution": "The crystal's structure or ground state is in some doubt; see the notes after the results.", "values": {"refractive_index_at_long_wavelengths": 1.85, "electronic_permittivity": 3.44, "refractive_index_at_589_nm": 1.89, "refractive_index_at_589_nm_by_polarisation": {"at 29° from b": 1.87, "at 48° from a": 1.9, "at 30° from c": 1.91}, "birefringence_at_long_wavelengths": 0.033, "birefringence_at_589_nm": 0.037, "abbe_number": 33, "onset_of_direct_absorption_at_1_per_μm_eV": 4.69, "onset_above_band_gap_eV": 0.16, "onset_of_direct_absorption_at_10_per_μm_eV": 5.76, "direct_absorption_at_589_nm_per_μm": 0, "efficiency_of_an_ideal_solar_cell_0.5_μm_thick_by_direct_absorption_percent": 0.0}, "structure": {"cell": {"a": 6.85, "b": 7.073, "c": 7.354, "alpha": 89.92, "beta": 88.19, "gamma": 80.24}, "sites": [["Na", "2i", 0.2228, 0.1822, 0.0507], ["Gd", "2i", 0.2097, 0.6985, 0.4416], ["Br", "2i", 0.06, 0.5015, 0.7533], ["Br", "2i", 0.0936, 0.0009, 0.7142], ["Br", "2i", 0.3984, 0.776, 0.1194], ["Br", "2i", 0.4238, 0.3004, 0.3857]], "relaxed_in": "r²SCAN+rVV10", "starting_structure": "a guess, made by putting other elements into another crystal's structure, and relaxing or resizing it with learned potentials"}, "ground_state": {"method": "r²SCAN+rVV10", "program": "dft", "energy_above_hull_meV_per_atom": 19, "magnetic_order": "ferromagnetic", "kind_of_order_is_decided_in_this_method": false}, "notes_on_the_results": {"notes": ["Every transition is moved up by 1.49 eV, which makes the least direct gap 4.61 eV, as in HSE06. The band gap in HSE06 is 4.52 eV, and without phonons nothing is absorbed between the two.", "The transition across r²SCAN+rVV10's least direct gap, at Γ, is weak: its Kane energy 2|p|²/m is 0.10 eV, as a mean over polarisations. That is summed over the 7 transitions within about 0.03 eV of the lowest. The first transition at that point whose mean Kane energy is 1 eV or more lies 1.23 eV higher.", "The polarisations' onsets lie close together: their spread, from where one reaches 1 per μm to where all do, is 0.04 eV.", "Up to 12 eV, the mean ε₂, smoothed by 0.1 eV, has peaks of 0.65 at 4.9 eV and 4.8 at 8.0 eV.", "The remaining notes are on the crystal's structure and ground state.", "The magnetic order is undecided, since the lowest states are too close to rank with confidence."]}, "run_times": {"this_property": ["HSE06 single point with band energies (12 atoms, 3×3×3 k-mesh, bands at 8 k-points, spin-polarised): 62 s on 16 vCPUs (Intel Xeon).", "r²SCAN+rVV10 single point with independent-particle optics (12 atoms, 120 k-points, 60-point k-mesh for the optics, 149 bands, k·p interpolation between the k-points, spin-polarised): 87 s on 16 vCPUs (Intel Xeon).", "r²SCAN+rVV10 single point with independent-particle optics (12 atoms, 120 k-points, 1 k-point for the optics, 51 empty bands, spin-polarised): 2.3 min on 16 vCPUs (Intel Xeon).", "Together these used 77 vCPU-minutes."]}}